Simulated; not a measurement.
{"property": "capture of carriers at a defect's level", "host": "monoclinic HfO₂", "formula": "HfO2", "space_group": "P2_1/c", "defect": "Ca on a site of Hf next to Lu on a site of Hf", "symbol": "Ca_Hf–Lu_Hf", "level": "(-2/-3)", "method": "Every value is calculated by DFT, and not measured, in our plane-wave PAW DFT code. Each is under its method's name: the screened hybrid HSE06; DD-r²SCAN, which is r²SCAN with a share of 1/ε∞ = 0.22 of unscreened exact exchange; the middle-range hybrid HISS; or plain r²SCAN, whose gap is too narrow. The cell has 144 sites, on r²SCAN's lattice, with one mean-value k-point and smooth cutoffs centred on 510 eV (HSE06 and HISS) and 540 eV (DD-r²SCAN and r²SCAN). Each charge's start came from a search of many sites, shapes and spins in r²SCAN and HSE06, on an earlier build. HSE06 relaxed those starts. To find two states that a downhill path joins, one charge's structure is then given the other charge and relaxed. Each method relaxed both states at those spins, and followed each along the line through the minima, with closed shells kept unpolarised. Lower electronic states were searched for at both minima's structures, and not at the other points. The points take a looser SCF tolerance than the default, which moved a test's energy by under 0.2 meV. Where the carrier leaves its orbital on the defect, the difference of the two curves is extended as a straight line. Levels have Kumagai and Oba's correction (Phys. Rev. B 89, 195205), and count from that method's own band edges. The ions beyond the cell are added, as a second vibration that a point charge displaces, to the relaxation energies, Huang–Rhys factors, light, barriers and cross-sections. Cross-sections follow Alkauskas, Yan and Van de Walle (Phys. Rev. B 90, 075202), on each method's anharmonic curves. All take HSE06's electron–phonon coupling with the bands within 26 meV of the edge, uncorrected for the cell's charge, and a point charge's Sommerfeld factor at HSE06's harmonic mean mass. That analysis is by our own code. There is no spin–orbit coupling, dispersion term, vibrational entropy or narrowing of the gap by vibrations.", "lab_check": {"result": "This kind missed most of the marks that were set before it was compared with measurements. Only its levels passed. The figures are HSE06's, mostly for Si, Ge and GaN, and no gate oxide or silicon nitride was checked.", "levels": "Passed in HSE06 and DD-r²SCAN, and missed in the other two. 55 of 57 were found, and missed by 0.13 eV on average (10% of the gap), and by up to 0.67. DD-r²SCAN's missed by 0.13, HISS's by 0.18 and r²SCAN's by 0.28. Differences within a host missed by 0.14 eV, which is 90% of their mean size, though those over 0.2 eV had the right sign in 93% of pairs. The only three in oxides (Ga₂O₃ and ZnO) were all about 0.4 eV too shallow (34 to 71% of their depth). HSE06's gaps of GaN and AlN are 8% too narrow, and the other hybrids' 5 to 16% too wide. Oxides' gaps may be further off.", "relaxation_energies": "Missed. 20 were too large by 0.17 eV on average (53% of the measured mean), as an offset and not a factor, and the other hybrids' were larger still. In GaN about 0.07 eV of that comes from how the measured ones are defined. Changes within a host were good to 28%, and those over 0.1 eV had the right sign in 96% of pairs. Ten phonon energies were 37% too low, largely as they leave out the ions beyond the cell.", "light": "Missed. All 16 energies were too low, by 0.45 eV on average (17%; DD-r²SCAN's missed by 12% and HISS's by 11%) and by up to 1.3 in ZnO, though changes over 0.2 eV within a host all had the right sign. Ten widths in GaN were within 11% on average, but their order was unreliable.", "cross_sections": "Missed badly. 30 of 44 got a value. The 16 that release under three times their relaxation energy were off by a median factor of 10, and by up to 10⁵. The other 14 were off by a median factor of about 6,000, and by up to 10¹⁰ or more, nearly all too low, as were all 7 at attractive centres.", "barriers": "Missed. The cross-sections' own had a value for only 11, which missed by 0.02 eV on average, or as much as their size. Of the 16 classical barriers on the curves, 8 were under 0.1 eV, and the rest were 0.12 to 2.3 eV. So a high barrier or a small cross-section here doesn't show that the real capture is slow."}, "known_error": "A random sample, of 69 levels of 25 defects, was repeated in HSE06 in a cell about twice as large, at one k-point. In gaps over 2 eV the levels moved by 0.3% of the gap on average, the relaxation energies by 1.5% of their mean and the barriers by 5% of theirs. In narrower gaps those were 1.3%, 7% and 27%, the last mostly in a few cases. Cross-sections typically moved under twofold, but at worst by over 10⁵ (in Ge). By the later, fuller set of those repeats, about one in nine distances between the minima, and one in seven Huang–Rhys factors, moved by 10% or more. Searching 26 crossings in all coordinates changed their barriers by about 20% of their mean, and lowered 5 by over 0.1 eV. In a small cell, VASP's HSE06 repeated 172 sums of the two relaxation energies to 0.3% of their mean in the wider gaps, and to 0.5% in the narrower. In one more it ended in another electronic state, and was 55% higher. A barrier that rests on an extended curve is rough. Searching 61 defects again, with three times the random moves, found a lower state at 7 of their 183 stable charges (4%).", "definitions": "Q is the mass-weighted distance along the straight line from the higher charge's minimum (x = 0) to the lower's (x = 1). A charge's relaxation energy is its energy at the other's structure above its own minimum. Its phonon energy is from the cell's curvature along Q about that minimum, and its Huang–Rhys factor counts the phonons in its relaxation. A barrier on the curves is the least classical energy at which the two states meet, with the carrier at its band's edge. Tunnelling or a crossing off the line can make a real activation energy far lower, and a repulsive centre's field adds to it. Marcus's is (released − λ)²/4λ, for the mean relaxation energy λ, where the two are within twofold. A capture is inverted if it releases more than the final charge's relaxation energy. Light's energies are vertical ones, between the level and that band's edge. They're given where they lie in the gap and both charges keep the carrier on the defect, and don't show that it glows. A width is at half height, for a Gaussian. It takes one vibration along the line for all those in the cell, and so is narrower than they would give wherever soft and stiff ones both take part. A cross-section is for direct capture by many phonons alone, into one final structure, and is the coefficient over √(3kT/m), with the density-of-states mass. It leaves out capture through excited or hydrogen-like states, other vibrations, Auger capture and light, so a real one can be far larger. The carrier is taken to be in its band, though many oxides trap holes by themselves. A host's atom between the sites, with an empty site beside it, has sometimes just swung aside by about 1 Å, with its bonds whole. A small v is a vacancy.", "notes_with_values_in_HSE06_unless_they_name_another_method": ["In this host HSE06 traps a hole with no defect, about 0.11 eV from its band's edge. So a defect binds one only by as much as its level is deeper than that.", "Some of these results are doubtful; see the notes after them."], "band_gap_eV": {"HSE06": 5.72, "DD-r²SCAN": 6.58, "HISS": 6.58, "r²SCAN": 4.59}, "level_above_valence_band_eV": {"HSE06": 1.07, "DD-r²SCAN": 1.56, "HISS": 1.63, "r²SCAN": 0.44}, "distance_between_the_minima_u½Å": {"HSE06": 3.08, "DD-r²SCAN": 3.18, "HISS": 3.23, "r²SCAN": 0.82}, "longest_move_of_an_atom_Å": {"HSE06": 0.17, "DD-r²SCAN": 0.17, "HISS": 0.17, "r²SCAN": 0.04}, "part_of_each_relaxation_energy_from_ions_beyond_the_cell_eV": 0.28, "states": [{"charge": -2, "net_spin_μB": 1, "structure_in_HSE06": "One Ca lies on a 7-fold site of Hf, with 7 O at 2.19 to 2.42 Å. One Lu lies on a 7-fold site of Hf, with 7 O at 2.14 to 2.33 Å. Those two atoms are 3.94 Å apart.", "relaxation_is_a_rough_one_from_an_extended_curve_in": "HSE06, DD-r²SCAN, HISS and r²SCAN", "relaxation_energy_eV": {"HSE06": 0.95, "DD-r²SCAN": 1.2, "HISS": 1.4, "r²SCAN": 0.33}, "phonon_energy_meV": {"HSE06": 28, "DD-r²SCAN": 29, "HISS": 30, "r²SCAN": 25}, "Huang_Rhys_factor": {"HSE06": 27.0, "DD-r²SCAN": 35.0, "HISS": 41.0, "r²SCAN": 5.4}}, {"charge": -3, "net_spin_μB": 0, "structure_in_HSE06": "One Ca lies on a 7-fold site of Hf, with 7 O at 2.20 to 2.42 Å. One Lu lies on a 7-fold site of Hf, with 7 O at 2.14 to 2.32 Å. Those two atoms are 3.95 Å apart.", "relaxation_energy_eV": {"HSE06": 1.31, "DD-r²SCAN": 1.4, "HISS": 1.48, "r²SCAN": 0.37}, "phonon_energy_meV": {"HSE06": 31, "DD-r²SCAN": 32, "HISS": 32, "r²SCAN": 32}, "Huang_Rhys_factor": {"HSE06": 36.0, "DD-r²SCAN": 38.0, "HISS": 40.0, "r²SCAN": 6.0}}], "electron_capture": {"reaction": "Ca_Hf–Lu_Hf(-2) + e⁻ → Ca_Hf–Lu_Hf(-3)", "centre": "repulsive", "energy_released_eV": {"HSE06": 4.65, "DD-r²SCAN": 5.02, "HISS": 4.95, "r²SCAN": 4.15}, "barrier_rests_on_an_extended_curve_in": "r²SCAN", "barrier_on_the_curves_eV": {"DD-r²SCAN": "over 2.5", "r²SCAN": "over 2.5"}, "Marcus's_barrier_eV": {"HSE06": "over 2.5", "DD-r²SCAN": "over 2.5", "HISS": 2.14, "r²SCAN": "over 2.5"}, "emitted_light_eV": {"HSE06": 3.34, "DD-r²SCAN": 3.62, "HISS": 3.47, "r²SCAN": 3.78}, "its_width_at_0_K_eV": {"HSE06": 0.55, "DD-r²SCAN": 0.56, "HISS": 0.57, "r²SCAN": 0.39}, "doubts_on_the_cross_section": "In HSE06 the capture releases over three times its relaxation energy, where one vibration gives far too little, and other routes usually take over. The coupling along the line is very weak, as it is where symmetry forbids it, so other vibrations, or a band just past the edge, may carry the capture.", "direct_multiphonon_cross_section_at_300_K_cm²": {"HSE06": "under 1e-24", "DD-r²SCAN": "under 1e-24", "HISS": "under 1e-24", "r²SCAN": "under 1e-24"}, "in_HSE06": {"coupling_eV_per_u½Å": 0.0001, "coupling_taken_at": "Ca_Hf–Lu_Hf(-2)", "Sommerfeld_factor_at_300_K": 0.00016}}, "hole_capture": {"reaction": "Ca_Hf–Lu_Hf(-3) + h⁺ → Ca_Hf–Lu_Hf(-2)", "centre": "attractive", "energy_released_eV": {"HSE06": 1.07, "DD-r²SCAN": 1.56, "HISS": 1.63, "r²SCAN": 0.44}, "barrier_rests_on_an_extended_curve_in": "HSE06, DD-r²SCAN, HISS and r²SCAN", "barrier_on_the_curves_eV": {"HSE06": 0.01, "DD-r²SCAN": 0.03, "HISS": 0.01, "r²SCAN": 0.01}, "Marcus's_barrier_eV": {"HSE06": 0.0, "DD-r²SCAN": 0.01, "HISS": 0.01, "r²SCAN": 0.01}, "absorbed_light_that_frees_the_carrier_eV": {"HSE06": 2.38, "DD-r²SCAN": 2.96, "HISS": 3.1, "r²SCAN": 0.8}, "doubts_on_the_cross_section": "A value over 1.4e-14 cm² passes what s-wave scattering allows at 300 K, so it only shows that the capture is very fast.", "direct_multiphonon_cross_section_at_300_K_cm²": {"HSE06": 5.6e-12, "DD-r²SCAN": 2.5e-12, "HISS": 4.2e-12, "r²SCAN": 5.8e-13}, "its_range_among_the_hybrids_in_decades": 0.4, "in_HSE06": {"coupling_eV_per_u½Å": 0.057, "coupling_taken_at": "Ca_Hf–Lu_Hf(-2)", "Sommerfeld_factor_at_300_K": 45.0, "coefficient_at_300_K_cm³_per_s": 3.7e-05, "cross_section_cm²": {"150 K": 1.2e-11, "450 K": 3.5e-12}, "its_activation_energy_near_300_K_eV": -0.03}}, "agreement_between_methods": {"the_level_lies": {"in the gap's lower half": "HSE06, DD-r²SCAN, HISS and r²SCAN"}, "the_lower_barrier_on_the_curves_is": {"the hole's": "HSE06, DD-r²SCAN, HISS and r²SCAN"}, "the_electron's_capture_is": {"inverted": "HSE06, DD-r²SCAN, HISS and r²SCAN"}, "the_hole's_capture_is": {"inverted": "HSE06, DD-r²SCAN, HISS and r²SCAN"}, "range_of_λ_among_the_hybrids_as_percent_of_its_mean": 24}, "atoms_in_HSE06": {"orbital_that_takes_the_carrier": "By Löwdin's projections at x = 0.5 and one k-point, which can make like atoms differ, it has 61% on O7 (mostly p), 10% on O15 (mostly p) and 6% on O13 (mostly p), and 4% on the half of the atoms that is furthest from the defect.", "bonds_and_near_distances_that_change_most_Å_from_-2_to_-3": ["Hf1–O7 2.207 → 2.041", "Hf2–O7 2.092 → 1.958", "Hf2–O14 2.164 → 2.274", "Hf2–O16 2.086 → 2.188", "Hf1–O17 2.089 → 2.169", "O7–Ca1 2.272 → 2.202"], "columns": "atom | place at x = 0, in Å from the defect's middle | move to x = 1, in Å | moments at x = 0 and 1, in μB | Bader charges likewise", "nearest_atoms": ["Ca1 | -0.24 1.44 1.31 | 0.05 0.05 -0.03 | 0.01 0.00 | 1.58 1.58", "O1 | 2.09 -0.40 -1.03 | -0.01 0.01 0.01 | 0.00 0.00 | -1.37 -1.37", "O2 | 1.46 -3.07 -2.06 | 0.00 -0.01 -0.01 | 0.00 0.00 | -1.36 -1.37", "O3 | 1.73 0.51 1.57 | -0.03 -0.08 0.05 | 0.02 0.00 | -1.35 -1.35", "O4 | -1.00 0.03 -0.20 | 0.01 0.01 -0.01 | 0.00 0.00 | -1.40 -1.40", "O5 | -0.44 0.06 -2.81 | 0.00 0.00 -0.01 | 0.00 0.00 | -1.41 -1.42", "O6 | 1.01 -2.13 0.67 | 0.02 -0.03 -0.03 | 0.00 0.00 | -1.37 -1.37", "O7 | 1.05 3.17 0.59 | -0.03 0.01 -0.07 | 0.77 0.00 | -0.84 -1.35", "O8 | -1.39 -2.68 -0.29 | 0.01 0.01 0.00 | 0.00 0.00 | -1.41 -1.42", "O9 | -1.39 -0.11 2.55 | 0.01 0.01 -0.01 | 0.00 0.00 | -1.40 -1.40", "O11 | -1.87 2.73 2.36 | 0.01 0.01 0.00 | 0.00 0.00 | -1.41 -1.41", "O12 | -0.92 -2.56 -3.01 | 0.01 0.01 0.00 | 0.00 0.00 | -1.42 -1.42", "Hf1 | 0.23 3.74 -1.37 | 0.04 -0.04 0.08 | 0.01 0.00 | 2.76 2.75", "O13 | 1.42 2.19 -1.96 | 0.02 0.00 -0.08 | 0.04 0.00 | -1.36 -1.37", "O14 | 3.88 5.19 2.48 | -0.02 -0.01 0.01 | 0.00 0.00 | -1.41 -1.42", "Hf2 | 2.85 4.19 0.85 | -0.15 -0.06 -0.02 | 0.00 0.00 | 2.74 2.74", "O15 | 1.52 5.55 1.57 | 0.04 0.12 -0.01 | 0.09 0.00 | -1.33 -1.37", "O16 | 4.34 5.28 -0.13 | -0.03 -0.02 0.00 | 0.00 0.00 | -1.41 -1.42", "O17 | -0.39 5.20 -2.74 | 0.01 -0.01 0.01 | 0.00 0.00 | -1.41 -1.42"]}, "curves_in_HSE06": {"columns": "x | Q in u½Å | the cell's energy in eV above its own minimum, of Ca_Hf–Lu_Hf(-2) | of Ca_Hf–Lu_Hf(-3). Brackets mark a point that the curve leaves out, as one charge's electrons are changing their state there or before it, and a dash one that wasn't obtained.", "points": ["-1.69 | -5.21 | 2.601 | 6.723", "-1.24 | -3.83 | 1.401 | 4.775", "-0.82 | -2.52 | 0.603 | 3.210", "-0.41 | -1.26 | 0.149 | 1.977", "0.00 | 0.00 | 0.000 | 1.026", "0.25 | 0.77 | 0.054 | 0.589", "0.50 | 1.54 | 0.204 | 0.267", "0.75 | 2.31 | 0.407 | 0.068", "1.00 | 3.08 | (0.533) | 0.000", "1.36 | 4.19 | (0.708) | 0.150", "1.71 | 5.29 | (1.159) | 0.615", "2.06 | 6.36 | (1.940) | 1.418", "2.41 | 7.44 | (3.118) | 2.622"]}, "host_crystal": {"primitive_cell_Å": ["5.1136 0.0000 -0.0068", "0.0000 5.1816 0.0000", "-0.8647 0.0000 5.2237"], "supercell_matrix": [[-1, 2, -1], [1, 2, 1], [2, -1, -1]], "nearest_image_Å": 12.4, "means_over_directions_in_r²SCAN": {"optical_permittivity": 4.55, "static_permittivity": 17.6, "mean_longitudinal_optical_phonon_meV": 83}, "masses_of_one_band_and_valley_in_HSE06": {"electron": {"density_of_states": 1.6, "harmonic_mean": 1.3}, "hole": {"density_of_states": 3.1, "harmonic_mean": 2.7}}}, "notes_on_the_results": {"notes_with_values_in_HSE06_unless_they_name_another_method": ["This Ca_Hf–Lu_Hf(-2) lies 0.18 eV above the lowest that was found at that charge, and so is metastable. The level between the two charges' lowest states is at 1.25 eV from the valence band's edge.", "Ca_Hf–Lu_Hf(-2) is never the lowest charge (a negative U), by at least 0.40 eV: -1 and -3 are equal at 1.65 eV from the valence band's edge.", "In the search for starts this pair at -2 and -3 lay above its separated parts at every Fermi level, so there it isn't bound, and would last only while they can't move."]}, "run_times": ["HSE06 relaxation and search for lower electronic states in our DFT code, 4 runs (144 atoms): 30 to 63 s each on one H100.", "HSE06 in our DFT code: both charges' relaxations, the points of both curves, and the searches for lower electronic states (144 atoms): 274 s on one H100.", "HSE06 relaxation of the perfect supercell, and band edges in the primitive cell, in our DFT code (144 atoms): 19 s on one H200.", "HSE06 electron–phonon couplings with the band edges in our DFT code (144 atoms): 191 s on one H100.", "DD-r²SCAN in our DFT code: both charges' relaxations, the points of both curves, and the searches for lower electronic states (144 atoms): 323 s on one H100.", "DD-r²SCAN relaxation of the perfect supercell, and band edges in the primitive cell, in our DFT code (144 atoms): 17 s on one H200.", "HISS in our DFT code: both charges' relaxations, the points of both curves, and the searches for lower electronic states (144 atoms): 337 s on one H100.", "HISS relaxation of the perfect supercell, and band edges in the primitive cell, in our DFT code (144 atoms): 49 s on one H200.", "r²SCAN in our DFT code: both charges' relaxations, the points of both curves, and the searches for lower electronic states (144 atoms): 1,161 s on 32 vCPUs (Intel Xeon 6975P-C).", "r²SCAN relaxation of the perfect supercell, and band edges in the primitive cell, in our DFT code (144 atoms): 20 s on 32 vCPUs (AMD EPYC)."]}